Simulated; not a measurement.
{"formula": "Sc6MgNi2", "space_group": "Immm", "property": "magnetic ground state among collinear orders", "method": {"name": "r²SCAN", "program": "dft", "known_error": "On metals of V to Ni other than oxides and halides in our tests, it told rightly whether a magnet has a net moment or is an antiferromagnet in 82 of 96, made strong magnets' net moments 14% too large on average, and gave moments to 13 of 22 that have no magnetic order. Its competing phases and elements may have used any of our builds. Put on one zero, their energies agreed within 0.13 meV per atom in nine of ten, but about one magnetic run in fifty ended in another state."}, "values": {"magnetic_order": "none", "kind_of_order_is_decided_in_this_method": true, "net_moment_μB_per_formula_unit": 0.0}, "structure": {"cell": {"a": 8.807, "b": 8.989, "c": 9.4}, "sites": [["Sc", "8l", 0, 0.2101, 0.2336], ["Sc", "8m", 0.3005, 0, 0.3207], ["Sc", "8n", 0.2891, 0.1862, 0], ["Mg", "2a", 0, 0, 0], ["Mg", "2c", 0.5, 0.5, 0], ["Ni", "4g", 0, 0.3521, 0], ["Ni", "4j", 0.5, 0, 0.1248]], "relaxed_in": "r²SCAN", "starting_structure": "a calculated one from the Alexandria database"}, "ground_state": {"method": "r²SCAN", "program": "dft", "energy_above_hull_meV_per_atom": 26}, "notes_on_the_results": {"notes": ["No lower state came from starting with parallel or opposed spins. The first, coarse run had moments, which died in the relaxation."]}}